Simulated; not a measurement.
{"formula": "ZnAl2O4", "space_group": "Fd-3m", "property": "the optical frequencies, with the atoms that move in each", "method": {"name": "lattice dynamics at Γ, starting from the crystal as relaxed in SCAN", "program": "VASP 6.6.1", "run_in": "SCAN", "as_run": ["VASP calculated the vibrations at Γ from displacements in SCAN, for the relaxed crystal."], "in_general": "The harmonic frequencies at the zone centre of the primitive cell are calculated in the ground state's own method and magnetic order, for a metal or an insulator. They leave out the longitudinal shift, anharmonicity and the rest of the zone, so they can't show that a crystal is stable. Against 15 or more crystals' measurements, r²SCAN's and HSE06's highest frequency was typically 2 or 3% off, more if soft. Our DFT code gives the force constants, or VASP the forces on displaced atoms, from which our own scripts take them. The scripts impose the crystal's symmetry and the acoustic sum rule, and find the modes."}, "notes": ["VASP calculated the vibrations at Γ from displacements in SCAN, for the relaxed crystal."], "values": {"lowest_optical_vibration_at_Γ_in_cm⁻¹": 195, "highest_vibration_at_Γ_without_the_longitudinal_shift_in_cm⁻¹": 789}, "structure": {"origin_choice": 2, "cell": {"a": 8.063}, "sites": [["Zn", "8a", 0.125, 0.125, 0.125], ["Al", "16d", 0.5, 0.5, 0.5], ["O", "32e", 0.2642, 0.2642, 0.2642]], "relaxed_in": "SCAN", "starting_structure": "a measured one from the Crystallography Open Database"}, "notes_on_the_results": {"notes": ["Optical vibrations at Γ in cm⁻¹, each with the element that has the largest share of its kinetic energy: 195 (×3, 94% Zn), 221 (×3, 56% Zn), 258 (×3, 79% Al), 366 (×3, 100% O), 402 (×2, 100% Al), 428 (×2, 100% O), 477 (×3, 79% O), 490 (×3, 62% Al), 512 (×3, 95% O), 553 (×3, 50% O), 609 (×2, 100% O), 664 (×3, 58% O), 665 (×3, 99% O), 674 (100% Al), 778 (100% O), 789 (100% O). In a polar crystal these are the transverse frequencies.", "Each element's frequency in cm⁻¹, if one of its atoms moved in every primitive cell, all in step, with the other atoms held, as a root mean square over sites and directions: Zn 229, Al 459 and O 536. The root mean square of all the frequencies at Γ, with the three acoustic ones as zero, is 481 cm⁻¹."]}, "run_times": {"this_calculation": ["VASP, SCAN forces in one displaced cell for Γ phonons, 6 runs (14 atoms, 4×4×4 k-mesh): 75 s to 2.5 min each on 16 vCPUs, summing to 11 min."]}}